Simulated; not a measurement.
{"formula": "ScPt4Al3", "space_group": "R-3m", "property": "optical response and colour of a metal", "method": {"name": "r²SCAN", "program": "dft", "known_error": "In our tests on 21 metals, its reflectance near 633 nm missed the measured one by 4 percentage points in the median, but by 19 to 28 in copper, TiN and AuAl₂, and in an earlier test by 38 in VN."}, "notes": ["The spectrum is that of independent particles, without local fields or spin–orbit coupling. The free electrons' damping isn't calculated, but taken as 0.1 eV. The transitions between bands are smeared by 0.1 eV, and their lifetimes, which would smooth peaks and dips, are left out.", "A reflectance is a flat surface's at normal incidence, and the colour is that of its mirror reflection in daylight. They and ε are means over polarisations. The film is free-standing and has that mean ε, and the sunlight is AM1.5G. The sphere is far smaller than the wavelength, and a value for a range is a mean over photon energy.", "The lowest plasmon is taken as the first energy at which ε₁ rises through zero with an ε₂ under 2, or under 5 if that zero is sharp. The strongest peak of energy loss can lie far higher. Over 8 eV ε₁ often grazes zero, so the plasmon can be many eV wide, and another zero could have counted. Its energy hasn't been tested against measurement."], "structure": {"cell": {"a": 4.276, "c": 23.724}, "sites": [["Sc", "3a", 0, 0, 0], ["Pt", "6c", 0, 0, 0.1321], ["Pt", "6c", 0, 0, 0.3966], ["Al", "3b", 0, 0, 0.5], ["Al", "6c", 0, 0, 0.2495]], "relaxed_in": "r²SCAN", "starting_structure": "a calculated one from the Alexandria database"}, "values": {"unscreened_plasma_energy_of_free_electrons_eV": 5.43, "least_unscreened_plasma_energy_over_polarisations_eV": 4.71, "polarisation_of_plasmon_and_onset": "across c", "lowest_plasmon_eV": 19.73, "interband_onset_eV": null, "reflectance_percent": {"450 nm": 50, "550 nm": 61, "633 nm": 67, "650 nm": 68}, "permittivity_at_633_nm": {"ε1": -9.9, "ε2": 15}, "interband_ε2": {"0.5 eV": 52, "0.75 eV": 42, "1 eV": 50, "1.25 eV": 37, "1.5 eV": 26, "2 eV": 15, "3 eV": 8.2, "5 eV": 6.5}, "plasmonic_quality_−ε1/ε2_at_633_nm": 0.64, "colour_CIELAB": {"L*": 82, "a*": 0, "b*": 11, "C*": 11}, "sunlight_absorbed_by_an_opaque_piece_percent": 35, "daylight_through_a_10_nm_film_percent": 29, "width_of_hyperbolic_range_eV": 0.0, "absorption_of_a_small_sphere_in_water_um2_per_um3": {"400 to 700 nm": 22, "700 to 1350 nm": 3.9}, "mean_interband_ε2_from_800_to_2500_nm": 41}, "ground_state": {"method": "r²SCAN", "program": "dft", "energy_above_hull_meV_per_atom": 90, "magnetic_order": "none"}, "notes_on_the_results": {"notes": ["The free electrons' plasma energy is 5.43 eV (5.8 across c and 4.7 along c). The plasmon is given for light polarised across c, where the crystal conducts best. That polarisation's ε₁ first rises through zero at 2.93 eV, but with an ε₂ of 8.4 that is too damped to count as a plasmon. The lowest zero that is sharp, or has little loss, is the plasmon at 19.73 eV.", "For light polarised across c, the ε₂ of the transitions between bands is already over 1 at 0.3 eV, the lowest energy that is looked at, so no onset is given. A clear window, in which it stays under 1 just above the plasmon, is looked for only where the plasmon lies under 5 eV.", "At 633 nm, by axis, ε is −14 + 13i across c and −2.3 + 20i along c. Depending on the polarisation, it reflects 72% across c and 56% along c, a contrast of 16 points.", "The absorption of a small sphere of it in water has no strong, clear peak between 0.5 and 5 eV, but rises to 64 μm² per μm³ by 5 eV. The sphere's plasmon needs ε₁ near −3.5 and a small ε₂.", "From 2.93 eV to 4.47 eV, ε₁ is negative for one polarisation and positive for another, and that is the widest of several such stretches. But to count as hyperbolic it has to be larger in size than ε₂ in both, and no such range is 0.05 eV wide. Within that stretch it comes nearest at 3.20 eV, where ε is 1.9 + 9.3i across c and −3.3 + 9.0i along c."]}, "run_times": {"this_property": ["r²SCAN single point with independent-particle optics (8 atoms, 500 k-points, 111 bands, k·p interpolation between the k-points): 66 s on 4 vCPUs (AMD EPYC)."]}}